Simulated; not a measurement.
{"material": "amorphous SiO₂/largely crystalline HfO₂ with an oxide layer of 75% Y and 25% Tl", "family": "dipole layers between amorphous silica and largely crystalline hafnia", "design": {"dopant": "Tl", "codopant": "Y", "share": 75}, "added_cations_1e14_per_cm2": {"Tl": 1.81, "Y": 5.44}, "method": "Learned potentials made this structure. NEP89 quenched the two films, and PET-MAD relaxed them, and then, with every mass set to 25 u, melted the middle of the stack at 5000 K, held it at 3200 K for 4.5 ps, cooled it to 1400 K in 9 ps and then to 100 K, and relaxed it. r²SCAN at 500 eV (PAW, Γ point, dipole correction) then relaxed it for up to 12 steps, towards 0.12 eV/Å. Atoms tagged 0 stayed where the potentials put them, and those tagged 2 moved as one body. The undoped stacks' and crystalline oxides' values were calculated beforehand in the DFT code, with the same PAW files. A threshold shift is the vacuum step of a blank, which is the same stack with a layer of HfO₂, less this stack's.", "check_against_measurements": "This method missed its check: for six elements, differences between mean shifts were 0.32 V off, where 0.25 was allowed and predicting no change gives 0.44. That supports a large change's direction, and not its size. The other quantities are unchecked. No measured shift was compared for Tl. Measured with Y alone, in other stacks: −0.14 V for 0.1 nm of its oxide, and −0.22 V for 0.7 nm (Zheng et al., IEEE Transactions on Electron Devices, 2022).", "limits": "There is no silicon channel, gate metal or fixed charge, and the layer was put at the interface by hand. The potentials have no explicit long-range electrostatics. PET-MAD's energies favour large dipoles more than r²SCAN's do, so it probably exaggerates differences between layers. The slab's free faces can set its gap. The melt's height is fixed by an assumed volume for each oxide, which the added thickness mostly repeats.", "note": "This is one small glass. Its step scatters from glass to glass by 0.6 to 1.2 V, depending on the layer, so only the mean of many is a prediction. A state's shares are as the DFT code divides it among the atoms, and another division would give other shares.", "zero_of_the_shifts": "The blank only adds HfO₂ to HfO₂, which should shift nothing, yet its vacuum step lies 0.26 ± 0.05 V from that of the stack with no layer, for an unknown cause. So the zero of these shifts is unsure by about that much, and those from the blank were mostly more negative than the measured ones.", "threshold_shift_of_all_cells_V": {"mean": -0.614, "standard_error": 0.071, "cells": 126, "mean_from_the_stack_with_no_layer": -0.345}, "r2SCAN": {"vacuum_step_hafnia_less_silica_eV": -1.776, "slab_gap_eV": 2.496, "highest_filled_state_shares": {"Si": 0.04, "O": 0.58, "Hf": 0.0, "Y": 0.01, "Tl": 0.37}, "lowest_empty_state_shares": {"Si": 0.0, "O": 0.39, "Hf": 0.6, "Y": 0.0, "Tl": 0.0}, "threshold_shift_V": 0.535, "largest_force_left_eV_per_angstrom": 0.093, "dopants": {"Tl": {"effective_coordination_number": 3.71, "oxygen_bond_angstrom": 2.663, "share_of_its_oxygens_on_Si": 1.0, "share_of_its_oxygens_on_Hf": 0.25}, "Y": {"effective_coordination_number": 5.09, "oxygen_bond_angstrom": 2.244, "share_of_its_oxygens_on_Si": 0.44, "share_of_its_oxygens_on_Hf": 0.67}}, "Si_O_Si_bridges": 41, "oxygens_on_one_Si": 14, "O_O_bonds": 0}, "structure_from_the_learned_potentials": {"cell_angstrom": [10.5, 10.5, 29.0], "elements": "Si Si O O O O Si Si O Si Si Si O O Si O O O O O Si Si Si O Si Si O O Si Si O Si O O O O O Si Si O O O O O O O O O O O Si O Si O O O Si O O O Si O O O O O O O O Si Si O O O O O Hf Hf Hf O O O Hf O O O O O Hf O Hf O Hf O O O O Hf O O Hf O Hf Hf Hf O O Hf Hf O Hf O O O O O Hf O O O O O Hf Hf Hf O Hf O Hf O O O O O O Hf O O O O O Hf O Hf Y Y O O Tl O Tl Y O O O Y O O O Y Y O", "tags": "111011101000100000101010100111110001000011100110010010100101111001100101112111111212122221212121122212221112112222121112212121122211112222221121111111111111111111", "positions_angstrom": [[3.037, 9.279, 13.028], [8.123, 1.114, 9.121], [1.746, 5.619, 9.391], [2.651, 1.291, 7.131], [4.695, 8.087, 10.272], [10.187, 0.287, 14.236], [5.198, 8.13, 16.582], [8.625, 1.405, 6.021], [3.845, 7.881, 13.345], [2.862, 2.906, 7.061], [1.826, 6.92, 8.414], [10.411, 3.842, 5.972], [3.569, 4.27, 18.015], [6.499, 3.457, 7.295], [7.624, 4.631, 7.339], [4.256, 3.054, 6.14], [7.015, 5.874, 6.515], [8.949, 10.359, 5.599], [6.293, 9.21, 17.069], [7.37, 8.236, 5.473], [0.452, 9.411, 14.603], [3.783, 0.12, 7.168], [1.922, 4.014, 9.515], [3.461, 9.398, 6.137], [6.041, 8.347, 11.193], [7.291, 8.768, 8.679], [8.755, 1.414, 7.665], [10.249, 2.513, 15.854], [0.074, 2.024, 10.551], [7.087, 4.009, 10.056], [9.499, 0.908, 10.012], [5.179, 7.028, 13.744], [2.096, 7.242, 5.268], [6.136, 8.044, 7.789], [7.091, 1.838, 5.535], [2.116, 2.67, 13.4], [9.135, 4.276, 6.884], [0.604, 6.722, 5.755], [6.324, 7.329, 6.326], [3.176, 3.6, 8.52], [3.666, 0.014, 13.887], [1.47, 8.967, 13.419], [7.398, 2.39, 9.798], [7.843, 4.937, 8.902], [9.776, 2.42, 5.39], [7.311, 8.052, 10.151], [1.985, 8.184, 9.448], [1.421, 3.504, 6.555], [3.222, 7.095, 7.591], [0.557, 3.101, 9.369], [3.409, 7.758, 6.113], [8.639, 8.682, 7.72], [8.606, 3.399, 12.572], [4.869, 7.239, 5.604], [7.653, 2.168, 13.033], [10.0, 7.893, 5.49], [8.78, 8.806, 6.072], [3.036, 9.585, 11.406], [7.026, 10.352, 8.927], [7.862, 4.393, 11.494], [2.552, 2.378, 11.897], [5.767, 7.722, 15.124], [2.339, 3.8, 11.057], [5.224, 0.85, 6.944], [3.758, 9.966, 8.629], [9.904, 2.848, 11.775], [5.555, 4.274, 10.135], [0.204, 5.249, 5.135], [0.657, 6.54, 7.373], [3.36, 9.001, 9.914], [5.748, 2.313, 6.423], [9.835, 8.294, 14.939], [6.17, 1.056, 18.133], [6.275, 2.544, 20.203], [7.882, 2.502, 23.86], [8.702, 0.759, 17.996], [9.411, 4.262, 15.997], [4.855, 4.297, 19.674], [4.775, 7.436, 19.762], [3.556, 5.877, 20.026], [0.626, 7.958, 17.909], [2.632, 6.007, 23.853], [10.123, 8.027, 19.736], [10.324, 2.505, 23.803], [1.041, 0.817, 18.174], [7.884, 6.001, 23.855], [2.625, 9.506, 23.857], [10.278, 7.758, 21.846], [9.028, 7.754, 23.432], [0.466, 6.064, 19.978], [6.442, 9.502, 22.332], [0.987, 2.432, 20.218], [9.029, 0.751, 23.435], [8.969, 4.276, 18.137], [7.555, 4.248, 22.043], [3.08, 8.07, 18.891], [8.892, 9.666, 20.096], [3.776, 0.753, 23.433], [5.028, 0.752, 21.848], [7.557, 0.75, 22.046], [2.436, 2.482, 18.335], [5.028, 7.751, 21.846], [3.776, 7.755, 23.43], [3.778, 4.254, 23.434], [7.504, 9.753, 18.57], [5.2, 6.86, 17.6], [1.083, 3.979, 18.25], [1.192, 6.007, 22.326], [9.531, 7.264, 16.572], [6.128, 5.995, 20.219], [6.442, 6.001, 22.331], [7.556, 7.753, 22.044], [5.028, 4.252, 21.85], [10.279, 0.753, 21.847], [0.959, 9.506, 20.09], [10.325, 6.006, 23.8], [10.238, 4.062, 19.692], [3.571, 0.319, 18.52], [3.727, 2.53, 19.909], [2.306, 7.757, 22.038], [2.307, 0.756, 22.041], [5.975, 9.474, 20.018], [6.441, 2.499, 22.333], [7.568, 2.699, 18.379], [1.189, 9.506, 22.327], [7.591, 3.144, 16.238], [4.976, 0.933, 19.779], [10.32, 9.506, 23.802], [1.193, 2.505, 22.329], [2.631, 2.506, 23.858], [8.571, 7.967, 18.272], [9.051, 4.203, 13.917], [8.949, 2.462, 19.912], [6.171, 4.122, 18.175], [5.067, 9.502, 23.8], [9.029, 4.25, 23.43], [5.073, 2.502, 23.806], [5.074, 6.006, 23.806], [7.877, 9.502, 23.865], [2.307, 4.255, 22.043], [0.271, 5.755, 16.388], [10.168, 0.807, 19.669], [10.279, 4.251, 21.844], [2.104, 9.518, 17.846], [1.489, 1.575, 15.024], [5.604, 1.041, 12.806], [4.078, 1.991, 11.731], [6.307, 0.772, 14.904], [9.139, 6.702, 12.128], [8.098, 5.99, 16.033], [4.201, 5.327, 11.546], [2.128, 5.961, 18.271], [3.079, 1.946, 16.485], [3.797, 8.95, 16.509], [5.135, 5.499, 14.259], [8.366, 1.388, 14.996], [6.134, 9.803, 11.793], [6.211, 7.267, 12.452], [1.447, 1.386, 11.134], [4.748, 0.505, 16.274], [6.132, 5.1, 16.215], [1.364, 9.809, 15.912]]}, "structure_after_r2SCAN": {"cell_angstrom": [10.5, 10.5, 29.0], "elements": "Si Si O O O O Si Si O Si Si Si O O Si O O O O O Si Si Si O Si Si O O Si Si O Si O O O O O Si Si O O O O O O O O O O O Si O Si O O O Si O O O Si O O O O O O O O Si Si O O O O O Hf Hf Hf O O O Hf O O O O O Hf O Hf O Hf O O O O Hf O O Hf O Hf Hf Hf O O Hf Hf O Hf O O O O O Hf O O O O O Hf Hf Hf O Hf O Hf O O O O O O Hf O O O O O Hf O Hf Y Y O O Tl O Tl Y O O O Y O O O Y Y O", "tags": "111011101000100000101010100111110001000011100110010010100101111001100101112111111212122221212121122212221112112222121112212121122211112222221121111111111111111111", "positions_angstrom": [[2.952, 9.313, 12.94], [8.118, 1.11, 9.116], [1.719, 5.601, 9.359], [2.651, 1.291, 7.131], [4.696, 8.117, 10.232], [10.028, 0.336, 14.02], [4.939, 8.125, 16.401], [8.625, 1.405, 6.021], [3.722, 7.898, 13.248], [2.862, 2.906, 7.061], [1.826, 6.92, 8.414], [10.411, 3.842, 5.972], [3.275, 4.318, 17.803], [6.499, 3.457, 7.295], [7.624, 4.631, 7.339], [4.256, 3.054, 6.14], [7.015, 5.874, 6.515], [8.949, 10.359, 5.599], [6.003, 9.24, 16.873], [7.37, 8.236, 5.473], [0.281, 9.456, 14.372], [3.783, 0.12, 7.168], [1.886, 3.996, 9.473], [3.461, 9.398, 6.137], [6.03, 8.362, 11.16], [7.291, 8.768, 8.679], [8.755, 1.414, 7.665], [10.092, 2.561, 15.67], [0.044, 2.022, 10.527], [7.047, 4.0, 10.018], [9.482, 0.886, 10.015], [5.029, 6.992, 13.594], [2.096, 7.242, 5.268], [6.136, 8.044, 7.789], [7.091, 1.838, 5.535], [2.14, 2.742, 13.338], [9.135, 4.276, 6.884], [0.604, 6.722, 5.755], [6.324, 7.329, 6.326], [3.176, 3.6, 8.52], [3.556, 0.037, 13.823], [1.364, 9.022, 13.25], [7.388, 2.381, 9.791], [7.843, 4.937, 8.902], [9.776, 2.42, 5.39], [7.314, 8.054, 10.146], [1.975, 8.18, 9.445], [1.421, 3.504, 6.555], [3.222, 7.095, 7.591], [0.543, 3.057, 9.314], [3.409, 7.758, 6.113], [8.639, 8.682, 7.72], [8.582, 3.452, 12.515], [4.869, 7.239, 5.604], [7.657, 2.224, 13.022], [10.0, 7.893, 5.49], [8.78, 8.806, 6.072], [3.024, 9.64, 11.34], [7.026, 10.352, 8.927], [7.788, 4.413, 11.454], [2.531, 2.388, 11.84], [5.601, 7.623, 15.013], [2.291, 3.792, 11.009], [5.224, 0.85, 6.944], [3.758, 9.966, 8.629], [9.874, 2.906, 11.706], [5.514, 4.224, 10.051], [0.204, 5.249, 5.135], [0.657, 6.54, 7.373], [3.353, 9.004, 9.886], [5.748, 2.313, 6.423], [9.658, 8.329, 14.66], [5.957, 1.106, 17.9], [6.035, 2.614, 19.954], [7.626, 2.559, 23.603], [8.474, 0.804, 17.655], [9.291, 4.327, 15.838], [4.597, 4.35, 19.417], [4.531, 7.481, 19.52], [3.318, 5.929, 19.793], [0.388, 8.02, 17.7], [2.376, 6.064, 23.597], [9.865, 8.088, 19.482], [10.068, 2.562, 23.546], [0.805, 0.863, 17.936], [7.628, 6.058, 23.598], [2.37, 9.563, 23.6], [10.022, 7.814, 21.589], [8.773, 7.811, 23.176], [0.228, 6.125, 19.74], [6.186, 9.559, 22.076], [0.742, 2.493, 19.968], [8.774, 0.808, 23.178], [8.682, 4.406, 17.96], [7.299, 4.306, 21.786], [2.834, 8.116, 18.681], [8.642, 9.749, 19.828], [3.52, 0.81, 23.176], [4.772, 0.809, 21.591], [7.301, 0.806, 21.79], [2.186, 2.54, 18.106], [4.773, 7.808, 21.589], [3.52, 7.812, 23.173], [3.522, 4.311, 23.178], [7.263, 9.822, 18.311], [4.943, 6.874, 17.432], [0.788, 4.015, 17.973], [0.936, 6.064, 22.07], [9.353, 7.344, 16.321], [5.898, 6.037, 19.97], [6.186, 6.058, 22.075], [7.3, 7.81, 21.788], [4.772, 4.309, 21.593], [10.024, 0.81, 21.59], [0.705, 9.56, 19.849], [10.069, 6.063, 23.543], [9.983, 4.134, 19.442], [3.348, 0.335, 18.296], [3.492, 2.573, 19.661], [2.05, 7.814, 21.782], [2.051, 0.813, 21.784], [5.751, 9.532, 19.784], [6.185, 2.556, 22.076], [7.311, 2.776, 18.132], [0.934, 9.563, 22.071], [7.457, 3.224, 16.029], [4.743, 0.984, 19.521], [10.064, 9.563, 23.545], [0.937, 2.562, 22.073], [2.375, 2.563, 23.602], [8.338, 8.048, 17.998], [9.032, 4.369, 13.779], [8.708, 2.5, 19.634], [5.881, 4.146, 17.89], [4.811, 9.559, 23.543], [8.773, 4.307, 23.173], [4.817, 2.559, 23.55], [4.819, 6.063, 23.549], [7.622, 9.559, 23.608], [2.051, 4.312, 21.786], [0.123, 5.859, 16.199], [9.928, 0.872, 19.4], [10.023, 4.308, 21.588], [1.875, 9.558, 17.636], [1.311, 1.614, 14.818], [5.63, 1.122, 12.655], [4.034, 1.955, 11.625], [6.167, 0.824, 14.772], [9.113, 6.693, 12.016], [7.965, 6.051, 15.808], [4.114, 5.442, 11.291], [1.876, 6.016, 18.016], [2.866, 1.964, 16.298], [3.54, 8.923, 16.275], [4.953, 5.453, 14.054], [8.239, 1.343, 14.995], [6.133, 9.809, 11.775], [6.136, 7.266, 12.392], [1.396, 1.381, 11.148], [4.506, 0.507, 15.995], [6.001, 5.172, 15.97], [1.126, 9.829, 15.725]]}, "run_times": ["melt and quench of 2 cells with the learned potential PET-MAD, 64 runs (162 atoms): 1,993 to 5,493 s each on 4 vCPUs (AMD EPYC, Intel Xeon).", "r²SCAN relaxation, 126 runs (162 atoms): 98 to 1,571 s each on 16 vCPUs (AMD EPYC, Intel Xeon).", "HSE06 single point, 3 runs (162 atoms): 834 to 1,563 s each on 16 vCPUs (Intel Xeon)."]}